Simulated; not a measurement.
{"formula": "C18H12O6Si", "space_group": "P-1", "property": "refractive index and optical absorption", "method": {"name": "r²SCAN+rVV10 by independent particles, moved to HSE06's gap, without excitons, local fields, phonons or spin–orbit coupling", "program": "dft", "known_error": "In our tests on three crystals of molecules or rare-gas atoms the refractive index was 6 to 9% too high, partly because their relaxed cells are denser than the measured ones."}, "notes": ["Local fields, which are strong in a molecule or a molecular ion, would lower the index most along its bonds, and can halve the birefringence, though they hardly changed a carbonate's.", "The onsets rest on HSE06's gap, which is too narrow in such crystals, and leave out excitons, which lower a real edge and so take back much of that error, or reverse it. In our two tests, that gap lay 0.3 and 0.4 eV above the measured edge of absorption.", "The remaining notes are on the crystal's structure and ground state.", "In a crystal of molecules, the gap in r²SCAN+rVV10 was typically 35 to 45% narrower than by G₀W₀ in our tests."], "caution": "The crystal's structure or ground state is in some doubt; see the notes after the results.", "structure": {"cell": {"a": 8.806, "b": 9.379, "c": 10.063, "alpha": 93.72, "beta": 108.62, "gamma": 104.02}, "sites": [["H", "2i", 0.0044, 0.127, 0.3071], ["H", "2i", 0.0407, 0.8967, 0.9418], ["H", "2i", 0.0265, 0.1811, 0.9242], ["H", "2i", 0.0641, 0.7195, 0.9814], ["H", "2i", 0.2472, 0.5631, 0.1205], ["H", "2i", 0.3282, 0.4722, 0.0122], ["H", "2i", 0.2697, 0.0401, 0.3109], ["H", "2i", 0.3215, 0.6157, 0.6212], ["H", "2i", 0.2884, 0.8412, 0.9103], ["H", "2i", 0.376, 0.5514, 0.404], ["H", "2i", 0.449, 0.5373, 0.194], ["H", "2i", 0.5132, 0.3101, 0.0652], ["Si", "2i", 0.2251, 0.3041, 0.1625], ["C", "2i", 0.0169, 0.207, 0.0279], ["C", "2i", 0.0481, 0.2706, 0.498], ["C", "2i", 0.0677, 0.8124, 0.4385], ["C", "2i", 0.0756, 0.2329, 0.3743], ["C", "2i", 0.0676, 0.4121, 0.7022], ["C", "2i", 0.1337, 0.4062, 0.5856], ["C", "2i", 0.1953, 0.3359, 0.3384], ["C", "2i", 0.2545, 0.5089, 0.5545], ["C", "2i", 0.284, 0.4706, 0.4307], ["C", "2i", 0.3227, 0.4864, 0.1189], ["C", "2i", 0.3092, 0.0963, 0.7583], ["C", "2i", 0.3741, 0.1853, 0.1819], ["C", "2i", 0.3622, 0.0667, 0.2597], ["C", "2i", 0.3852, 0.8672, 0.8638], ["C", "2i", 0.4022, 0.9848, 0.7886], ["C", "2i", 0.4754, -0.0157, 0.2731], ["C", "2i", 0.5012, 0.2165, 0.1228], ["C", "2i", 0.5021, 0.1404, 0.6489], ["O", "2i", 0.0555, 0.7212, 0.3185], ["O", "2i", 0.1016, 0.507, 0.8009], ["O", "2i", 0.1603, 0.9358, 0.4739], ["O", "2i", 0.1963, 0.1155, 0.7929], ["O", "2i", 0.377, 0.1905, 0.6788], ["O", "2i", 0.4333, 0.8026, 0.4295]], "relaxed_in": "r²SCAN+rVV10", "starting_structure": "a measured one from the Crystallography Open Database"}, "values": {"refractive_index_at_long_wavelengths": 1.8, "electronic_permittivity": 3.25, "refractive_index_at_589_nm": 1.87, "refractive_index_at_589_nm_by_polarisation": {"at 55° from c": 1.69, "at 11° from b": 1.88, "at 36° from c": 2.01}, "birefringence_at_long_wavelengths": 0.281, "birefringence_at_589_nm": 0.321, "abbe_number": 17, "onset_of_direct_absorption_at_1_per_μm_eV": 4.01, "onset_above_band_gap_eV": 0.02, "onset_of_direct_absorption_at_10_per_μm_eV": 4.17, "direct_absorption_at_589_nm_per_μm": 0, "efficiency_of_an_ideal_solar_cell_0.5_μm_thick_by_direct_absorption_percent": 0.0}, "ground_state": {"method": "r²SCAN+rVV10", "program": "dft", "energy_above_hull_meV_per_atom": 324, "magnetic_order": "none"}, "notes_on_the_results": {"notes": ["Every transition is moved up by 0.77 eV, which makes the least direct gap 3.99 eV, as in HSE06. That is also its band gap.", "The transition across r²SCAN+rVV10's least direct gap, at Γ, is forbidden or nearly so: its Kane energy 2|p|²/m is under 0.01 eV. The first transition at that point whose mean Kane energy is 1 eV or more lies 0.25 eV higher.", "Some polarisation reaches 1 per μm at 3.99 eV, and at 4.09 eV all of them do, a spread of 0.09 eV. The first polarisation lies at 38° from a and the last at 46° from b, 85° apart.", "Up to 11 eV, the mean ε₂, smoothed by 0.1 eV, has peaks of 4.8 at 4.4 eV, 4.3 at 5.8 eV, 0.85 at 7.4 eV and 1.9 at 8.7 eV.", "The remaining notes are on the crystal's structure and ground state.", "The crystal's relaxation moved far from the starting structure.", "Its volume ends 8% smaller than in the measured structure from which it began. The calculation leaves out thermal and zero-point expansion."]}, "run_times": {"this_property": ["HSE06 single point with band energies (74 atoms, 12 k-points, bands at 7 k-points): 34 s on 32 vCPUs (AMD EPYC).", "r²SCAN+rVV10 single point with independent-particle optics (74 atoms, 36 k-points, 305 bands, k·p interpolation between the k-points): 65 s on 16 vCPUs (Intel Xeon).", "r²SCAN+rVV10 single point with independent-particle optics (74 atoms, 36 k-points, 1 k-point for the optics, 104 empty bands): 1.8 min on 16 vCPUs (Intel Xeon).", "Together these used 65 vCPU-minutes."]}}